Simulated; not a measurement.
{"formula": "CaLa8Rh4", "space_group": "C2/m", "property": "plasma frequency and Fermi velocity", "method": {"name": "r²SCAN", "program": "The DFT code and BoltzTraP2 26.3.1", "known_error": "In our tests on 28 metals, its plasma frequencies missed the measured ones by 13% in the median and were mostly too high, most of all in the magnets Fe and FeSn, at 1.7 and 2.6 times the measured."}, "notes": ["BoltzTraP2 interpolated the bands from 7424 irreducible k-points. The sums over the Fermi surface are at 300 K, without spin–orbit coupling. The plasma frequency is Drude's, unscreened. All electrons are taken to have one mean free path λ, which isn't calculated. Correlations that make electrons heavier are left out."], "structure": {"cell": {"a": 20.436, "b": 4.228, "c": 13.836, "beta": 131.76}, "sites": [["Ca", "2a", 0, 0, 0], ["La", "4i", 0.0417, 0, 0.7375], ["La", "4i", 0.2911, 0, 0.9285], ["La", "4i", 0.3356, 0, 0.6589], ["La", "4i", 0.3646, 0, 0.4086], ["Rh", "4i", 0.1456, 0, 0.4623], ["Rh", "4i", 0.3371, 0, 0.1771]], "relaxed_in": "r²SCAN", "starting_structure": "a calculated one from the Alexandria database"}, "values": {"plasma_frequency_eV": 1.82, "rms_fermi_velocity_1e5_m_per_s": 2.37, "resistivity_times_mean_free_path_1e-16_ohm_m2": 37.8, "lowest_plasma_frequency_eV": 1.62, "highest_plasma_frequency_eV": 1.96, "resistivity_times_mean_free_path_along_best_axis_1e-16_ohm_m2": 32.7, "resistivity_times_mean_free_path_along_worst_axis_1e-16_ohm_m2": 45.5}, "ground_state": {"method": "r²SCAN", "program": "dft", "energy_above_hull_meV_per_atom": 26, "magnetic_order": "none"}, "notes_on_the_results": {"notes": ["The plasma frequency is 1.96 eV at 11° from c, 1.87 along b and 1.62 at 11° from the normal to the bc plane, with a root mean square of 1.82. On their own k-mesh, these sums have 0.78 states per eV and atom at the Fermi level.", "The resistivity times λ is 32.7 × 10⁻¹⁶ Ω m² at 11° from c, 37.2 along b and 45.5 at 11° from the normal to the bc plane, with a harmonic mean of 37.8."]}, "run_times": {"this_property": ["r²SCAN single point with band energies, 19 runs (13 atoms, 120 k-points): from 23 s (bands at 60 k-points) to 94 s (bands at 1,060 k-points) on 16 vCPUs (AMD EPYC), summing to 21 min.", "BoltzTraP2, band interpolation and Boltzmann transport, 5 runs (13 atoms, 9 bands): from 2 s (148 irreducible k-points) to 30 s (2,599 irreducible k-points) on 4 vCPUs (Intel Xeon), summing to 44 s.", "BoltzTraP2, band interpolation and Boltzmann transport (13 atoms, 9 bands, 7,424 irreducible k-points): 2.6 min on 32 vCPUs (AMD EPYC).", "Together these used 7.1 vCPU-hours."]}}